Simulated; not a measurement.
{"formula": "La3RhBi", "space_group": "Cmcm", "property": "magnetic ground state among collinear orders", "method": {"name": "r²SCAN+rVV10", "program": "dft", "known_error": "On metals with no moment on V to Ni or in an f shell in our tests, it told rightly whether a magnet has a net moment or is an antiferromagnet in 4 of 7, gave moments to 7 of 18 that have no magnetic order, and made weak magnets' moments several times too large. Its competing phases and elements may have used any of our builds. Put on one zero, their energies agreed within 0.13 meV per atom in nine of ten, but about one magnetic run in fifty ended in another state."}, "notes": ["The moments are spins alone, and a site's is that within a sphere whose radius is about 0.4 of its atom's shortest bond.", "A label such as La1 counts that element's sites, in the structure's order.", "The values with spin–orbit coupling rest on a further run, with no atom moved and the spins started along c. All the others leave it out.", "The polarisation is averaged over about 0.1 eV.", "r²SCAN+rVV10 can give a metal moments that are too large, or that the real one lacks, and can choose the wrong order."], "caution": "Some of these results are doubtful; see the notes after them.", "values": {"magnetic_order": "ferromagnetic", "kind_of_order_is_decided_in_this_method": false, "net_moment_μB_per_formula_unit": 0.62, "magnetisation_T": 0.047, "site_moments_μB": {"La1": 0.09}, "spin_polarisation_at_fermi_level_percent": 18, "with_spin_orbit": {"net_spin_moment_μB_per_formula_unit": 0.55}, "without_it_on_the_same_k_points": {"net_spin_moment_μB_per_formula_unit": 0.57}, "list_of_orders": [{"order": "parallel spins", "energy_meV_per_magnetic_atom": 0}, {"order": "no moments", "energy_meV_per_magnetic_atom": 36}]}, "structure": {"cell": {"a": 4.49, "b": 12.553, "c": 10.983}, "sites": [["La", "4c", 0, 0.0489, 0.25], ["La", "8f", 0, 0.3545, 0.0412], ["Rh", "4a", 0, 0, 0], ["Bi", "4c", 0, 0.7554, 0.25]], "relaxed_in": "r²SCAN+rVV10", "starting_structure": "a calculated one from the Open Quantum Materials Database"}, "ground_state": {"method": "r²SCAN+rVV10", "program": "dft", "energy_above_hull_meV_per_atom": 65}, "notes_on_the_results": {"notes": ["By their coarse meshes of k-points, the list's energies can be several meV off.", "The crystal lies 65 meV per atom above another structure of this formula, one from Alexandria in space group Pnma.", "The magnetic order is undecided, since a rougher run with opposed spins, which are slight within the atomic spheres, ended near or below parallel spins and wasn't followed up. The values are for the lowest of the other states.", "No state is clearly lower than this one, of those found from eight collinear starts. The list's distances and energies, per magnetic atom, are from rougher runs with fewer k-points, on the structure relaxed from parallel spins. With the two compared states relaxed and with the full k-points, the best other state lies 34 meV per magnetic atom higher. Most of the moment lies outside the spheres of the atoms that count as magnetic, so these energies aren't couplings between those atoms' spins. One rougher run, whose opposed spins are slight within the atomic spheres, ended 1.9 meV per magnetic atom above parallel spins, and isn't counted among the other states. So parallel spins may lead by less or not at all. The atoms that count as magnetic here are 1/3 of the La."]}}